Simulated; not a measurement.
{"formula": "HfV4In", "space_group": "F-43m", "property": "orbital make-up of the electronic states", "method": {"name": "r²SCAN, with Löwdin's projections of the states", "program": "our DFT code", "known_error": "In our tests on 61 crystals, our DFT code and VASP agreed within 0.05 eV on a centre and 1 point on a share nine times in ten, but another choice of orbitals often changes a share by 10 to 60% of itself, and typically moves a centre by 0.1 eV, or by 0.3 for an early metal's d and 0.7 for a metal's p."}, "notes": ["Our DFT code projects the states on free atoms' orbitals, made orthogonal by Löwdin's method, and our own script averages over energy, so counts and shares are approximate.", "A shell's centre is the mean energy of the middle 80% of its filled states, over all its element's atoms, and its marks are the means around their 10% and 90% points. Its count includes its share of the bonds, so a formally empty shell has one too.", "Energies are from the Fermi level, and states are counted down to −17 eV. A shell may have gaps between its marks, so its centre is a mean and needn't be a level. Weight in a distant band can pull a mark far out, and the centre too.", "Densities of states are of both spins, and are converged to about 5%, except beside narrow peaks and in dips. Those at the Fermi level are averaged over about 0.1 eV, so beside a steep edge they take in its tail.", "The rest of the states lies in shells that aren't named, such as most elements' outer s, or in no orbital, as between the atoms. Most metals' empty p shells aren't projected on, so their neighbours' counts and shares take in part of that weight.", "These states are calculated without spin–orbit coupling, which would split Hf 5d and In 5p.", "The remaining notes are on the crystal's structure and ground state.", "r²SCAN can give a metal moments that are too large, or that the real one lacks, and can choose the wrong order."], "caution": "The crystal's structure or ground state is in some doubt; see the notes after the results.", "values": {"filled_shells": {"Hf 5d": {"electrons_per_atom": 3.1, "centre_eV": -1.71, "lower_mark_eV": -4.2, "upper_mark_eV": -0.4}, "V 3d": {"electrons_per_atom": 4.0, "centre_eV": -1.45, "lower_mark_eV": -3.0, "upper_mark_eV": -0.4}, "In 5s": {"electrons_per_atom": 1.1, "centre_eV": -6.58, "lower_mark_eV": -7.7, "upper_mark_eV": -3.9}, "In 5p": {"electrons_per_atom": 2.7, "centre_eV": -2.91, "lower_mark_eV": -4.8, "upper_mark_eV": -1.0}}, "states_at_the_fermi_level_per_eV_per_atom": 0.87, "mean_states_per_eV_per_atom_in_ranges_from_the_fermi_level": {"−1.5 to 0 eV": 1.27, "−0.3 to 0 eV": 0.99, "0 to 0.3 eV": 0.81, "0 to 1.5 eV": 0.85}, "shares_at_the_fermi_level_percent": {"V 3d": 67, "Hf 5d": 17, "In 5p": 4, "the rest": 12}, "states_at_the_fermi_level_per_eV_per_atom_of_its_element": {"Hf 5d": 0.89, "V 3d": 0.88, "In 5s": 0.016, "In 5p": 0.2}}, "structure": {"cell": {"a": 7.333}, "sites": [["Hf", "4a", 0, 0, 0], ["V", "16e", 0.6288, 0.6288, 0.6288], ["In", "4c", 0.25, 0.25, 0.25]], "relaxed_in": "r²SCAN", "starting_structure": "a calculated one from the Alexandria database"}, "ground_state": {"method": "r²SCAN", "program": "our DFT code", "energy_above_hull_meV_per_atom": 87, "magnetic_order": "antiferromagnetic"}, "notes_on_the_results": {"notes": ["Within 1.5 eV of the Fermi level the density of states, per eV and atom and averaged over about 0.1 eV, is highest (2.31) at −1.00 eV. It stays above half of that from −1.28 to −0.53 eV. Within 1.5 eV of the Fermi level it is lowest (0.42) at +0.90 eV.", "The remaining notes are on the crystal's structure and ground state.", "In its magnetic order, a distortion strains the crystal by up to 0.3%, which is averaged out in the structure that is given."]}, "run_times": {"this_property": ["Our DFT code, r²SCAN single point with density of states (6 atoms, 10×10×10 k-mesh, 18×18×18 k-mesh for the density of states, spin-polarised): 1.8 min on 16 vCPUs (Intel Xeon)."]}}